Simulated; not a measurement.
{"formula": "La6SnTe5", "space_group": "C2/m", "property": "band gap", "method": {"name": "HSE06, without phonons or spin–orbit coupling", "program": "dft", "known_error": "In our tests HSE06 closed several narrow gaps, of up to 0.3 eV, and an optical one of 0.75 eV. A zero can also be false where the real crystal has a lower symmetry."}, "notes": ["The calculation keeps the crystal's symmetry, so it could miss a gap that needs orbitals or charges to order, or atoms to pair."], "structure": {"cell": {"a": 7.942, "b": 13.774, "c": 7.945, "beta": 109.46}, "sites": [["La", "4i", 0.2446, 0, 0.753], ["La", "8j", 0.2453, 0.1633, 0.2458], ["Sn", "2a", 0, 0, 0], ["Te", "2d", 0, 0.5, 0.5], ["Te", "4g", 0, 0.3336, 0], ["Te", "4h", 0, 0.1688, 0.5]], "relaxed_in": "r²SCAN+rVV10", "starting_structure": "a calculated one from the Alexandria database"}, "values": {"band_gap_eV": 0.0, "band_gap_with_spin_orbit_eV": null}, "ground_state": {"method": "r²SCAN+rVV10", "program": "dft", "energy_above_hull_meV_per_atom": 0, "band_gap_eV": 0.0, "band_gap_with_spin_orbit_eV": 0.0, "magnetic_order": "none"}, "notes_on_the_results": {"notes": ["HSE06 with spin–orbit coupling wasn't run, since so plain a metal would have no gap with it either."]}, "run_times": {"this_property": ["HSE06 single point with band energies (12 atoms, 36 k-points, bands at 10 k-points): 35 s on 32 vCPUs (AMD EPYC)."]}}